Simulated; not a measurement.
{"film": "Ir", "face": "Ir(100)", "precursor": "IrF6", "co_reactants": ["B2H6"], "about": "A calculated cycle of thermal atomic layer deposition (ALD), in growth on one face of the film itself, so it says nothing of nucleation on another material. Its values are calculated, and use a measurement only where they say so. The precursor and the process may never have been tried, and volatility wasn't calculated. * marks an adsorbed species, (g) a gas and (s) a solid. Formulas show which atoms are joined, and no multiple bonds.", "caveat": "In rev-vdW-DF2's tests of this slab with Cl, CO and an adatom, a finer k-mesh than the energies' moved an energy of adsorption by up to 0.009 eV (0.5%), a wider cell (where the site was the same) by 0.02 eV (0.9%), and more held layers by 0.06 eV (3.3%), where the percentages are of those energies' mean size. This face is as it was cut. A real clean Ir(100) takes on a denser, nearly hexagonal top layer, which many adsorbates undo, and which wasn't calculated.", "series": ["Thermal ALD on Ir(100) with B2H6, in which the metal's precursor changes", "Thermal ALD on Ir(100) from IrF6, in which the co-reactant changes", "Thermal ALD from IrF6 and B2H6, in which the film or its face changes"], "conditions": "IrF6 at 10 Pa for 2 s, then B2H6 at 100 Pa for 10 s, each followed by 5 s in vacuum. Single BH3 units are in equilibrium with larger molecules, which are taken to land as such units with no barrier.", "method": {"slab": "The slab was cut from the crystal at rev-vdW-DF2's lattice (a = 3.859 Å), and is 7.7 Å thick, with its lowest 60% of atoms held. In rev-vdW-DF2 its surface energy is 22% above that of the lowest face that was tried, (111).", "dft": "Plane-wave PAW DFT in our DFT code. Each adsorbed fragment and each step was calculated alone on a slab about 11 to 14 Å wide. Learned potentials proposed poses and paths, and rev-vdW-DF2 gave the structures and the adsorbates' harmonic vibrations. r²SCAN+rVV10, optB88-vdW and RPBE are single points on those. optB88-vdW is close kin to rev-vdW-DF2, so their agreement shows little. RPBE has no dispersion, and can leave a molecule unbound on those structures, which acts as a false barrier to its landing, so its kinetics means little for bulky precursors.", "network": "The steps were listed by rule: the loss of each ligand, the scissions of small fragments, chosen transfers of H and of ligands, and the ways to volatile products. A step outside that list may be faster. A metal complex or silane that any of our cycles doses is taken only in the pose in which it lands, even where a step makes it on the face. Some have a form that is lower by 0.2 to about 2 eV, so such a step can be far too slow.", "rates": "Harmonic transition-state theory, on the adsorbates' own modes less a saddle's lowest, with those under 50 cm⁻¹ raised to that, and ideal gases with their full entropy. There's no tunnelling, and equivalent paths count once. Diffusion and a molecule's landing in its adsorbed state are assumed to have no barrier. An atom joins or leaves a solid, with no barrier, as a bare adatom. On a flat face a lone one usually lies well above the solid, so the last ligand may leave more easily at a real step or island. A metal atom can also do so with one of the face's O, as at a kink, and in a further run with one halogen. Either can give etching, which may or may not be real. Where DFT's layers of a compound film's own elements, or of Al or Zn, gather into islands, atoms also pass straight between those and the solids, which can speed etching as well as growth, though a step's values are a lone adatom's. Other atoms first have to leave theirs.", "simulation": "Our own mean-field rate equations, with 15 sites a nm² and nothing fitted to measurements, ran from the clean face for up to 100 cycles. Residues can go on building up for thousands, so even a growth that isn't marked as still changing may later fall, or stop. By-products never return, one with a metal, Si or B but no C or H leaves no faster than its vapour pressure in that functional allows (where it isn't also a reactant, and the calculated solids and 100 Pa of O2 can make it up; RPBE's is often many powers of ten above the others', and can give false etching), and the face keeps its structure. In a cycle, residues stay on top and block the face, and a solid that their chemical potentials favour is only noted. The precursor was also run by itself, on the steps that all its cycles on this face share, and once more with its metal's carbides, nitrides, oxides and phosphides free to grow and one atomic layer of the film within reach. Any carbon of its own can also become graphite, with no barrier, in a third such run, and in no other. In those three its own O, and its N except on a nitride, are crowded as its other fragments are. No other solid has a surface of its own, so the model can miss the growth of an oxide that ends a real window. The cycles ended sooner only where they repeated exactly, or were very slow to integrate. Any others are marked as still changing if their deposit varied by over 5% plus 0.005 atoms a nm² in the last 30, unless they swing. A swing's mean can depend on the time steps. Si or B that nothing takes up stays adsorbed, so its dose limits itself by assumption. Bare foreign adatoms that are under 1e-20 a site name no solid, unless the face also holds islands of them, or bare carbon chains.", "crowding": "A fragment's binding weakens as in DFT's layers of it, or of one with the same two or more atoms other than H, and steeply beyond the densest, which a small cell can make too sharp for a large ligand. Any other, and NH3, is raised by the layer's spreading pressure times its van der Waals footprint, and if it's volatile by at most its binding. Any attraction in DFT's layers is left out, unless single atoms gather into islands. A gas with a calculated vapour pressure counts as volatile above 1e-4 Pa, a sharp switch that can itself start or stop the growth. Only this cycle's own layers lend their curves, so another cycle on this face may crowd the same fragment differently. A molecule that may lie on top of the layer takes almost no room, so one that evaporates slowly can pile up past a layer. A metal complex's saddle is raised as its reactants are, and any other by the mean of its two sides. There are no hydrogen bonds between unlike species, so NH3 and H2O are hindered too much. In 5678 of our rev-vdW-DF2 calculations of a fragment or a saddle in a layer of another, made after this rule was chosen, the mean rise was 0.52 eV, and 0.80 eV by this rule, whose mean error was 0.50 eV (77% of the rises' mean size). 40% of those layers were of O, CO, Cl or F, and 75% on pure metals. A full layer can jam, since a step's products need their whole size in it, which can give a false lack of growth. Growth can be very sensitive to those sizes: making one residue 7% smaller cut one cycle's a hundredfold, and giving fragments that differ only in H their own sizes, in place of one, moved some onsets by over 200 K, in several functionals alike. The model also assumes that H crowds only H, that bare metal atoms crowd only each other, that a co-reactant's own O, N, halogen, Si, B, Al or Zn species crowd only each other (but for O beside a halide or oxide precursor), and that all the rest crowd each other. In DFT's layers those groups do crowd each other. The assumption stands in for a real layer's defects and for reactions on top of it, so the groups' amounts can add up to more than a real face holds. One further run has a single group. B with one or two H or halogens and no layer of its own is assumed to be crowded as B is, since by its footprint a full layer of B could never leave."}, "checks_against_measurements": ["This model missed our pass mark against published processes (70% of each outcome right, and temperatures within 50 K, better than guessing their median and 75% in order). So did an earlier version, whose cases guided its changes. It ran at its own doses, on flat faces, and is fitted to no case, but wasn't built blind to any. Growth counted, self-limited or not, at any temperature that the paper tried, unless one foreign solid stayed favoured. The figures are rev-vdW-DF2's. Its new cases are too few for a pass. Of 6 processes that grew the metal, it grew it in 3, but all of those are just old cases with one more dose. In 6 that grew an oxide or a nitride, it grew no metal, but nothing else either. For 7 precursors, its temperatures of decomposition were a mean 219 K from the published ones (42% of the absolute temperature; +162 K with its sign), or 120 K (23%; +40 K) if their carbon can become graphite, against 85 K for guessing their median. Many of the published ones are only upper bounds, and one is disputed. On the old cases, which are no test of the changes, it grew the metal in 19 of the 24 that did (RPBE in 4, and rev-vdW-DF2 in 2 if every adsorbate crowds every other), and wrongly in 3 of the 11 that didn't. It was off by 78 K (16%; +58 K) in 18 lowest reported temperatures of growth, against 47 K for guessing, and by 267 K (50%; +255 K) in 8 of decomposition, or 126 K (24%; +37 K) with graphite, against 86 K. Temperatures outside 50 to 650 °C count as those ends, and without graphite 9 of the 15 precursors didn't decompose below 650 °C. Most of the processes that grew the metal burn the ligands of Ru, Rh or Ir, and none confirms the model's growth from a chloride, or of a silicide or an aluminide.", "The model also missed our pass mark on published processes for Co, Cu, Ni, Pt, W and four nitrides, with no silicide or aluminide among them. They were listed beforehand, but the model was then changed after runs on closely related cycles, and a few weren't calculated. In rev-vdW-DF2 it grew the metal in 13 of 15 that did (7 if every adsorbate crowds every other, and 4 in RPBE), though two of those were only a Cu precursor's own decomposition. The count stayed at 13 until more of nitrogen's steps were added, which made it 14, but that came after these results had been seen, so the gain is no test. It grew the metal in just 2 of 12 more that had been set aside as poorer tests. It grew a conducting nitride in 2 of 10 that did, and only from 450 °C. Of 28 that gave an oxide, another nitride or nothing, it wrongly grew the conductor in 11 (4 with that crowding), and nothing in 14. With O₂ or O₃ as the only co-reactant, all 12 processes of Co, Cu, Ni and W really gave oxides, but it gave the metal in 7. It was off by a mean 122 K (23% of the absolute temperature; +89 K with its sign) in 11 lowest reported temperatures of growth, most of all on the nitrides, against 79 K for guessing their median. In 11 temperatures of decomposition, many only bounds and none on Cu or Ni, it was off by 264 K (51%; +264 K), or 135 K (26%; +84 K) with graphite, against 66 K. Those figures count as 650 °C the 2 that didn't grow below that, and the 7 that didn't decompose (1 with graphite).", "Against the tabulated enthalpies of 26 whole reactions of 12 precursors (halides, carbonyls and RuO₄), for each molecule of precursor, the mean absolute error was 1.57 eV (47% of the mean size) in rev-vdW-DF2, 1.59 (47%) in r²SCAN+rVV10, 1.94 (57%) in optB88-vdW and 1.76 (52%) in RPBE. Every one was too far uphill in every method, so the methods' spread doesn't show this error. VASP repeated three of them in all but RPBE, and was a further 0.05 to 0.36 eV uphill (2% to 13% of the error). In rev-vdW-DF2, 93 differences between them of over 0.3 eV (5.1 on average) were 15% off, and 95% had the right sign. So rev-vdW-DF2 missed our pass mark (0.5 eV and 15%). For 3 that burn two precursors' ligands, the mean absolute error was 5.53 eV (8.9% of the mean size) in rev-vdW-DF2, 4.46 (7.1%) in r²SCAN+rVV10, 5.67 (9.1%) in optB88-vdW and 4.88 (7.8%) in RPBE. So rev-vdW-DF2 missed our pass mark (the same).", "Against 15 barriers of small molecules on Ru, Rh, Ir and NiAl, derived from measurements (three are those of functionals that match molecular beams, one of them RPBE), the mean absolute error was 0.41 eV (46% of the mean size) in rev-vdW-DF2, 0.50 (55%) in r²SCAN+rVV10, 0.35 (39%) in optB88-vdW and 0.16 (18%) in RPBE. On average rev-vdW-DF2 put the 7 from the gas 0.56 eV (77%) too low, the 5 splittings on the surface 0.29 eV (31%) too low and the 3 recombinations 0.28 eV (22%) too high. In rev-vdW-DF2, 29 differences between them of over 0.2 eV (0.87 on average) were 58% off, and 86% had the right sign. So rev-vdW-DF2 missed our pass mark (0.2 eV and 25%, with differences under 50% off and 85% right in sign). RPBE met it. Trends between faces are barely tested. No measured case had a halogen, a precursor or a large ligand, or was on Mo or a silicide.", "Against 9 binding energies of H, O and small molecules on Ru, Rh and Ir, derived from measurements, the mean absolute error was 0.33 eV (29% of the mean size) in rev-vdW-DF2, 0.49 (43%) in r²SCAN+rVV10, 0.33 (29%) in optB88-vdW and 0.29 (25%) in RPBE. In rev-vdW-DF2, all of them were too strong. RPBE's error is mostly that of NH₃ and two alkanes, which it binds too weakly or not at all. In rev-vdW-DF2, 7 differences between them of over 0.2 eV (0.61 on average) were 25% off, and 100% had the right sign. So rev-vdW-DF2 missed our pass mark (0.2 eV and 25%, with differences under 50% off and 85% right in sign). Trends between faces are barely tested. No measured case had a halogen, a precursor or a large ligand, or was on Mo or a compound."], "this_network": {"fragments": 22, "steps": {"with a saddle": 17, "with no saddle on their lowest proposed path": 1, "with an estimated top": 2, "dropped, since a fragment of theirs falls apart by itself": 7, "left out for want of a value": 1}, "layers": 4, "left_out": ["IrF6* + H* → IrF5* + HF*"]}, "how_steps_are_given": "Each functional's list is the reaction energy and the barrier (electronic, in eV), and log10 of the rate constant per second at 200, 300 and 400 °C. All are for the bare face, and count from reactants that lie apart, so crowding changes them. A rate is the constant times each reactant's coverage, and a landing's is for one site at its dose's pressure. The bonds and the prefactor are rev-vdW-DF2's, and the prefactor goes with the electronic barrier at 300 °C. The lists of fastest steps rank only scissions, chosen transfers and desorption, and not additions or most other reverse steps, which may be faster.", "cycle": {"simulation": "rev-vdW-DF2's at 350 °C", "outcome": "self-limited growth", "its last cycle's balance for each Ir atom, to two figures, without traces but with side reactions, which an endless supply of gas can make huge": "20 IrF6(g) + 6.7 B2H6(g) + 0.96 BH3(g) → Ir(s) + 19 IrF4(g) + 14 BF3(g) + 0.86 BH2F(g) + 20 H2(g) + 1.9 HF(g)", "doubt": "For its gases to leave at 350 °C, the model's crowding has to weaken their binding: BH2F's by at least 1.4 eV. On a real face they may stay, or react in another way.", "route": "One closed route along that cycle's net flows, for one unit of Ir. Others run beside it, so its net reaction needn't be the balance.", "net": {"reaction": "IrF6(g) + B2H6(g) → Ir(s) + 2 BF3(g) + 3 H2(g)", "electronic energy, and free energy at 200, 300 and 400 °C with each gas at 1 bar, in eV": {"rev-vdW-DF2": [-12.25, -14.32, -14.69, -15.06], "r²SCAN+rVV10": [-12.34, -14.41, -14.78, -15.15], "optB88-vdW": [-12.12, -14.19, -14.56, -14.93], "RPBE": [-11.62, -13.69, -14.06, -14.43]}, "agreement": "The functionals agree on the sign at 300 °C, where they differ by up to 0.72 eV, or 5% of its mean size.", "by_other_methods": {"about": "Enthalpy at 298 K, partly from measurement. The gases and the solid's free atoms are in each method, in Gaussians, with rev-vdW-DF2's vibrations. The atoms condense by their elements' measured enthalpies of sublimation (CRC Handbook, 2000), and a compound forms from its elements in rev-vdW-DF2. It has no spin–orbit coupling, whose lowering of a heavy atom would put deposition further downhill. No rate or simulation uses it. Against the tabulated enthalpies of 12 reductions of gaseous halides and oxides by H₂, the mean absolute error was 0.46 eV (20% of the mean size) in ωB97M-V, 0.55 (23%) in ωB97M(2) and 0.35 (15%) in CCSD(T). So ωB97M-V missed our pass mark (0.5 eV and 15%). On the 26 reactions by which the slabs' methods were checked, the mean absolute error was 0.72 eV (21% of the mean size) in ωB97M-V, 0.85 (25%) in ωB97M(2) and 0.32 (9.4%) in CCSD(T). On the 3 that burn ligands, the mean absolute error was 1.68 eV (2.7% of the mean size) in ωB97M-V, 1.68 (2.7%) in ωB97M(2) and 0.32 (2.1%) in CCSD(T) (on the 1 that gave a value). No scored case had Rh or Ir.", "enthalpy_at_25_°C_eV": {"CCSD(T)": -14.66, "ωB97M-V": -14.25, "ωB97M(2)": -13.72}}}, "doses": [{"dose": "IrF6", "sum": "IrF6(g) + 5/3 B* → IrF* + 5/3 BF3(g)", "steps": [{"step": "IrF6(g) → IrF6*", "rev-vdW-DF2": [-2.39, 0.0, 3.7, 3.6, 3.6], "r²SCAN+rVV10": [-2.87, 0.0, 3.7, 3.6, 3.6], "optB88-vdW": [-2.58, 0.0, 3.7, 3.6, 3.6], "RPBE": [-1.04, 0.0, 3.7, 3.6, 3.6]}, {"step": "IrF6* → IrF5* + F*", "rev-vdW-DF2": [-1.43, 0.07, 12.2, 12.3, 12.4], "r²SCAN+rVV10": [-1.65, 0.1, 11.9, 12.0, 12.2], "optB88-vdW": [-1.35, 0.07, 12.2, 12.3, 12.4], "RPBE": [-1.24, 0.04, 12.5, 12.5, 12.6], "bonds_at_the_saddle": "Ir–F 2.50 Å", "log10_prefactor": 12.9}, {"step": "IrF5* → IrF4* + F*", "rev-vdW-DF2": [-0.4, 0.45, 8.5, 9.3, 9.9], "r²SCAN+rVV10": [-0.47, 0.59, 7.0, 8.1, 8.9], "optB88-vdW": [-0.51, 0.36, 9.5, 10.1, 10.6], "RPBE": [-0.29, 0.39, 9.1, 9.8, 10.3], "bonds_at_the_saddle": "Ir–F 2.64 Å", "log10_prefactor": 13.3}, {"step": "IrF4* → IrF3* + F*", "rev-vdW-DF2": [-0.75, 0.26, 10.3, 10.8, 11.2], "r²SCAN+rVV10": [-0.73, 0.4, 8.9, 9.7, 10.2], "optB88-vdW": [-0.62, 0.35, 9.4, 10.1, 10.5], "RPBE": [-0.85, 0.17, 11.4, 11.7, 11.9], "bonds_at_the_saddle": "Ir–F 2.15 Å", "log10_prefactor": 13.1}, {"step": "IrF3* → IrF2* + F*", "note": "In DFT further bonds parted beyond its top.", "rev-vdW-DF2": [-0.53, 9.7, 10.4, 10.8], "r²SCAN+rVV10": [-0.45, 0.48, 8.6, 9.5, 10.1], "optB88-vdW": [-0.54, 9.7, 10.4, 10.9], "RPBE": [-0.62, 0.35, 10.0, 10.6, 11.0], "bonds_at_the_saddle": "Ir–F 2.45 Å", "log10_prefactor": 13.7}, {"step": "IrF2* → IrF* + F*", "rev-vdW-DF2": [-0.67, 0.12, 11.1, 11.3, 11.5], "r²SCAN+rVV10": [-0.83, 0.1, 11.4, 11.5, 11.7], "optB88-vdW": [-0.67, 0.12, 11.1, 11.3, 11.5], "RPBE": [-0.55, 0.15, 10.8, 11.1, 11.3], "bonds_at_the_saddle": "Ir–F 2.03 Å", "log10_prefactor": 12.4}, {"step": "B* + F* → BF*", "times": "5/3", "rev-vdW-DF2": [-1.22, 0.73, 5.2, 6.6, 7.5], "r²SCAN+rVV10": [-1.08, 0.91, 3.3, 4.9, 6.1], "optB88-vdW": [-1.23, 0.73, 5.2, 6.5, 7.5], "RPBE": [-1.34, 6.1, 7.3, 8.1], "bonds_at_the_saddle": "B–F 2.10 Å", "log10_prefactor": 13.0}, {"step": "BF* + F* → BF2*", "times": "5/3", "rev-vdW-DF2": [-0.21, 0.57, 6.6, 7.7, 8.5], "r²SCAN+rVV10": [-0.06, 0.64, 5.9, 7.1, 8.0], "optB88-vdW": [-0.31, 0.51, 7.3, 8.2, 8.9], "RPBE": [-0.33, 0.63, 6.0, 7.2, 8.1], "bonds_at_the_saddle": "F–B 2.01 Å", "log10_prefactor": 12.8}, {"step": "BF2* + F* → BF3*", "times": "5/3", "rev-vdW-DF2": [-0.46, 0.2, 10.2, 10.6, 10.9], "r²SCAN+rVV10": [-0.29, 0.29, 9.3, 9.8, 10.2], "optB88-vdW": [-0.49, 0.2, 10.3, 10.6, 10.9], "RPBE": [-0.78, 0.2, 10.2, 10.6, 10.9], "bonds_at_the_saddle": "B–F 2.10 Å", "log10_prefactor": 12.4}, {"step": "BF3* → BF3(g)", "times": "5/3", "rev-vdW-DF2": [0.2, 0.2, 12.9, 13.1, 13.1], "r²SCAN+rVV10": [0.31, 0.31, 11.7, 12.1, 12.3], "optB88-vdW": [0.26, 0.26, 12.2, 12.4, 12.6], "RPBE": [-0.09, 0.0, 13.0, 13.1, 13.1], "log10_prefactor": 14.8}]}, {"dose": "B2H6", "sum": "B2H6(g) + IrF* → Ir(s) + 1/3 BF3(g) + 3 H2(g) + 5/3 B*", "steps": [{"step": "B2H6(g) → 2 B* + 6 H*", "note": "No minimum was found for BH3*, whose pieces stand for it.", "rev-vdW-DF2": [-6.72, 0.0, 5.2, 5.1, 5.1], "r²SCAN+rVV10": [-7.91, 0.0, 5.2, 5.1, 5.1], "optB88-vdW": [-6.14, 0.0, 5.2, 5.1, 5.1], "RPBE": [-5.51, 0.0, 5.2, 5.1, 5.1]}, {"step": "IrF* → Ir* + F*", "rev-vdW-DF2": [1.03, 1.42, -2.4, 0.2, 2.1], "r²SCAN+rVV10": [0.99, 1.44, -2.6, 0.1, 2.0], "optB88-vdW": [0.97, 1.36, -1.8, 0.7, 2.5], "RPBE": [1.21, 1.56, -3.8, -1.0, 1.1], "bonds_at_the_saddle": "Ir–F 2.73 Å", "log10_prefactor": 12.7}, {"step": "B* + F* → BF*", "times": "1/3", "values": "as above"}, {"step": "BF* + F* → BF2*", "times": "1/3", "values": "as above"}, {"step": "BF2* + F* → BF3*", "times": "1/3", "values": "as above"}, {"step": "BF3* → BF3(g)", "times": "1/3", "values": "as above"}, {"step": "2 H* → H2*, with no saddle by assumption", "times": "3", "note": "Many starts of H2* fell apart as they relaxed on the learned potential PET-MAD, so the simulation lets it split and rejoin with no saddle, beside any path that has one. DFT didn't test that.", "reaction_energy_eV": {"rev-vdW-DF2": 1.24, "r²SCAN+rVV10": 1.51, "optB88-vdW": 1.13, "RPBE": 1.04}}, {"step": "H2* → H2(g)", "times": "3", "rev-vdW-DF2": [0.05, 0.05, 11.7, 11.6, 11.6], "r²SCAN+rVV10": [0.07, 0.07, 11.5, 11.5, 11.4], "optB88-vdW": [0.06, 0.06, 11.5, 11.5, 11.5], "RPBE": [-0.03, 0.0, 12.6, 12.3, 12.2], "log10_prefactor": 12.1}, {"step": "Ir* → Ir(s)", "reaction_energy_eV": {"rev-vdW-DF2": -0.85, "r²SCAN+rVV10": -0.91, "optB88-vdW": -0.74, "RPBE": -0.7}}]}]}, "competing_reactions": {"fastest_steps_of_each_reactant_and_ligand": {"IrF6*": [{"step": "IrF6* → IrF5* + F*", "values": "as above"}, {"step": "IrF6* + B* → IrF5* + BF*", "rev-vdW-DF2": [-2.65, 5.1, 6.3, 7.2], "r²SCAN+rVV10": [-2.72, 0.72, 4.5, 5.8, 6.7], "optB88-vdW": [-2.57, 5.2, 6.4, 7.2], "RPBE": [-2.57, 0.68, 4.8, 6.1, 7.0], "bonds_at_the_saddle": "Ir–F 1.95 Å, F–B 2.55 Å", "log10_prefactor": 12.1}, {"step": "IrF6* → IrF6(g)", "rev-vdW-DF2": [2.39, 2.39, -8.7, -4.4, -1.4], "r²SCAN+rVV10": [2.87, 2.87, -13.8, -8.6, -5.0], "optB88-vdW": [2.58, 2.58, -10.7, -6.1, -2.8], "RPBE": [1.04, 1.04, 5.7, 7.5, 8.7], "log10_prefactor": 16.6}]}, "the_precursor_alone": {"about": "One dose and purge of the precursor on the clean face at 400 °C, in rev-vdW-DF2's simulation.", "gases_given_off_less_taken_up_per_nm2": {"IrF4(g)": 8.5, "IrF6(g)": -7.2, "IrF5(g)": 0.0093}, "left_on_each_nm2": {"F*": 6.5, "IrF*": 2.6, "IrF2*": 0.22}, "one_of_its_routes": "IrF6(g) → IrF4(g) + 2 F*", "steps": [{"step": "IrF6(g) → IrF6*", "values": "as above"}, {"step": "IrF6* → IrF5* + F*", "values": "as above"}, {"step": "IrF5* → IrF4* + F*", "values": "as above"}, {"step": "IrF4* → IrF4(g)", "rev-vdW-DF2": [3.02, 3.02, -14.1, -8.7, -4.9], "r²SCAN+rVV10": [3.37, 3.37, -17.9, -11.8, -7.5], "optB88-vdW": [3.15, 3.15, -15.5, -9.8, -5.8], "RPBE": [1.59, 1.59, 1.0, 3.9, 5.8], "log10_prefactor": 17.9}]}, "by_thermodynamics": {"about": "Each reactant's most favourable overall reaction by itself or with the film, whatever its rate, among the calculated solids and this network's gases, by rev-vdW-DF2's free energy at 300 °C.", "IrF6": "none", "B2H6": {"reaction": "2 Ir(s) + B2H6(g) → 2 IrB(s) + 3 H2(g)", "electronic energy, and free energy at 200, 300 and 400 °C with each gas at 1 bar, in eV": {"rev-vdW-DF2": [-0.9, -2.27, -2.48, -2.7], "r²SCAN+rVV10": [-0.87, -2.24, -2.45, -2.67], "optB88-vdW": [-0.77, -2.14, -2.35, -2.57], "RPBE": [-2.02, -2.23, -2.45]}}}, "decomposition_in_the_gas": {"method": "Single points in Gaussian bases in our DFT code, on PBE0-D3(BJ) structures, for the single steps that a search with the learned potential OrbMol-v2 found likeliest. Saddles have transition-state theory's rates, and bonds that break without one a ceiling, from rejoining at every collision. The rates are for 10 Pa of the vapour in 100 Pa of N2, and are forward ones alone, so less is lost where the products rejoin. Surfaces, chains and routes of several steps aren't counted, and can be far faster. Against 5 measured rates of silanes' and aluminium alkyls' eliminations at high pressure, the rates were off by a mean factor of 18.1 in ωB97M-V, 19.8 in PBE0-D3(BJ) and 86.0 in r²SCAN-D4. As free-energy barriers, in ωB97M-V, 8 differences between them of over 0.2 eV (0.68 on average) were 29% off, and 100% had the right sign. So ωB97M-V missed our pass mark (tenfold, with differences under 50% off and 85% right in sign). No transition metal's rate was checked, nor the slowing at low pressure. These rates aren't in the simulation.", "IrF6": {"fastest_at_400_°C": "IrF6 → IrF5 + F", "log10 of a ceiling on the calculated channels' forward rate per second at 200, 300 and 400 °C": {"ωB97M-V": [-12.5, -7.4, -4.0], "PBE0-D3(BJ)": [-14.9, -9.2, -5.4], "r²SCAN-D4": [-21.1, -14.2, -9.4], "ωB97M(2)": [-13.8, -8.3, -4.7], "CCSD(T)": [-13.4, -8.0, -4.5]}}, "B2H6": {"fastest_at_400_°C": "BH3 → BH + H2", "doubts": ["These are the rates of the route through single BH3 alone, and neither the vapour's rate nor a ceiling on it: at 300 °C it's mostly oligomers, which may decompose far faster by themselves.", "The splitting of B2H6 isn't counted as decomposition. In ωB97M-V, under 0.1% of the formula units in 10 Pa are single BH3 at 100 °C, and 12.3% at 400 °C. The total lacks their reactions with each other, and the oligomers' own channels."], "log10 of the calculated channels' forward rate per second at 200, 300 and 400 °C": {"ωB97M-V": [-31.9, -23.5, -17.6], "PBE0-D3(BJ)": [-34.6, -25.7, -19.4], "r²SCAN-D4": [-33.9, -25.1, -19.0], "ωB97M(2)": [-32.9, -24.3, -18.2], "CCSD(T)": [-30.6, -22.4, -16.6]}}}}, "simulated_growth": {"about": "Simulated every 25 °C. Growth is the metal's atoms a nm² in the last cycle, and counts from 0.15. It's unlimited, as in chemical vapour deposition, if it's over 30 or if a dose of the precursor by itself still deposits over a quarter as much after 200 to 1,900 s of it, on the shared steps, which lack any traps or routes that this cycle's add. That deposit may then still be changing, by tenfold or more. What one reactant deposits otherwise is named at about that share, and etching is a net loss of the metal. Such rates assume an endless supply of gas. Self-limited growth needn't be saturated, since the cycle may clear the residues that stop a reactant by itself. A window is where growth is self-limited, the metal's share of the deposit is within 9 at.% of the film's, the precursor doesn't go on depositing with its residues, and no foreign solid is named. One is named only if it's favoured at the end of every dose (in unlimited growth, of the precursor's), among the elements and the incomplete set of compounds, nearly all binary, that were calculated. The face also has to hold over one atom a nm² of each of its foreign elements, even if only in whole ligands, so a solid may be favoured within a window too. Of several, the one that gains most for each of its atoms is named, though another may be more stable. All four functionals put every checked deposition from a halide, a carbonyl or RuO4 too far uphill, by about half of its enthalpy's mean size, so a lack of growth, or etching, may be false even where they agree.", "doubt": "IrF4 leaves as fast as its vapour pressure in the model allows at 50 °C in r²SCAN+rVV10. That rate is an upper bound, and the pressure can be several powers of ten off, so any etching, onset or end of growth there is unsure. Up to 400 °C the film is etched as IrF4 in only some functionals (325 to 400 °C in RPBE), so that may be their error. Near or below the simulated amounts of B*, DFT's layers rebuild the face or react, so their saturation is unsure, and a real face may go on reacting. Whether rev-vdW-DF2 has a window rests on which adsorbates are assumed to crowd each other.", "rev-vdW-DF2": {"outcomes": {"50 to 175 °C": "no growth of Ir, with solid B favoured", "200 °C": "self-limited growth, with solid IrB favoured", "225 to 250 °C": "no growth of Ir", "275 to 450 °C": "self-limited growth", "475 to 650 °C": "etching"}, "°C": [100, 150, 200, 250, 300, 350, 400], "Ir in a cycle": [0, 0.011, 0.51, 0.12, 0.68, 1.9, 4.1], "Ir from the precursor alone": [0, 0, 0, 0, 0, -2.0, -3.8], "at_175_°C_where_the_cycles_give_no_growth": {"left_on_each_nm2": {"B*": 23, "IrF*": 5.5}, "most_limiting_step": "IrF* → Ir* + F*, in the dose and purge of B2H6. Its barrier on the bare face is 1.42 eV. Made ten times faster both ways, it raises the growth a few cycles later from 0.083 to 0.69, the most of 15 tried that pile up no residue. Over the last 20 of 200 more cycles the mean growth is 0.69 with that haste, and 0.083 without. It makes a bare adatom, which real growth may not need."}}, "r²SCAN+rVV10": {"outcomes": {"50 °C": "no growth of Ir, with solid IrB favoured", "75 °C": "no growth of Ir, with solid B favoured", "100 to 150 °C": "no growth of Ir, with solid IrB favoured", "175 to 300 °C": "no growth of Ir", "325 to 550 °C": "self-limited growth", "575 to 650 °C": "etching"}, "°C": [100, 150, 200, 250, 300, 350, 400], "Ir in a cycle": [0, 0.0061, 0, 0.018, 0.12, 0.52, 1.6], "Ir from the precursor alone": [0, 0, 0, 0, 0, 0, 0], "at_300_°C_where_the_cycles_give_no_growth": {"left_on_each_nm2": {"B*": 24}, "most_limiting_step": "IrF* → Ir* + F*, in the dose and purge of IrF6. Its barrier on the bare face is 1.44 eV. Made ten times faster both ways, it raises the growth a few cycles later from 0.12 to 0.48, the most of 14 tried that pile up no residue. Over the last 20 of 200 more cycles the mean growth is 0.48 with that haste, and 0.12 without. It makes a bare adatom, which real growth may not need."}}, "optB88-vdW": {"outcomes": {"50 to 75 °C": "no growth of Ir, with solid B favoured", "100 to 150 °C": "no growth of Ir, with solid IrB favoured", "175 °C": "self-limited growth, with solid IrB favoured", "200 to 250 °C": "no growth of Ir", "275 to 425 °C": "self-limited growth", "450 to 650 °C": "etching"}, "°C": [100, 150, 200, 250, 300, 350, 400], "Ir in a cycle": [0, 0.038, 0.026, 0.089, 0.49, 0.73, 2.6], "Ir from the precursor alone": [0, 0, 0, 0, 0, -4.0, -5.4], "at_150_°C_where_the_cycles_give_no_growth": {"left_on_each_nm2": {"B*": 20, "IrF*": 5.6}, "most_limiting_step": "IrF* → Ir* + F*, in the dose and purge of B2H6. Its barrier on the bare face is 1.36 eV. Made ten times faster both ways, it raises the growth a few cycles later from 0.038 to 0.37, the most of 13 tried that pile up no residue. Over the last 20 of 200 more cycles the mean growth is 0.37 with that haste, and 0.038 without. It makes a bare adatom, which real growth may not need."}}, "RPBE": {"outcomes": {"50 to 225 °C": "no growth of Ir, with solid B favoured", "250 to 275 °C": "self-limited growth, with solid IrB favoured", "300 °C": "self-limited growth", "325 to 650 °C": "etching"}, "°C": [100, 150, 200, 250, 300, 350, 400], "Ir in a cycle": [0, 0, 0.018, 0.62, 1.6, -2.5, -2.6], "Ir from the precursor alone": [0, -2.6, -12, -21, -12, -11, -12], "at_225_°C_where_the_cycles_give_no_growth": {"left_on_each_nm2": {"B*": 21, "IrF*": 5.5}, "most_limiting_step": "IrF* → Ir* + F*, in the dose and purge of B2H6. Its barrier on the bare face is 1.56 eV. Made ten times faster both ways, it raises the growth a few cycles later from 0.12 to 1.1, the most of 14 tried that pile up no residue. Over the last 20 of 200 more cycles the mean growth is 1.1 with that haste, and 0.12 without. It makes a bare adatom, which real growth may not need."}}, "rev-vdW-DF2, if every adsorbate crowds every other": {"50 to 100 °C": "no growth of Ir, with solid IrB favoured", "125 °C": "no growth of Ir", "150 to 200 °C": "no growth of Ir, with solid IrB favoured", "225 to 650 °C": "no growth of Ir, with solid B favoured"}, "rev-vdW-DF2, if a metal atom can join or leave the film with one halogen, as at a kink": {"50 to 125 °C": "self-limited growth", "150 to 650 °C": "etching"}}, "one_simulated_cycle": {"about": "Cycle 3 of rev-vdW-DF2's simulation at 350 °C, on each nm². Only the largest amounts are given.", "doses": [{"dose": "IrF6", "gases_given_off_less_taken_up": {"IrF6(g)": -38, "IrF4(g)": 36, "BF3(g)": 24}, "left_after_its_purge": {"F*": 9.7, "IrF*": 1.3, "IrF2*": 0.23}}, {"dose": "B2H6", "gases_given_off_less_taken_up": {"H2(g)": 38, "B2H6(g)": -13, "HF(g)": 3.6, "BF3(g)": 2.1, "BH3(g)": -1.8, "BH2F(g)": 1.6}, "left_after_its_purge": {"B*": 24}}]}, "simulated_window_up_to_400_°C": {"rev-vdW-DF2": "275 to 400 °C", "r²SCAN+rVV10": "325 to 400 °C", "optB88-vdW": "275 to 400 °C", "RPBE": "300 °C", "agreement": "All have one, but no temperature is in all of them.", "rev-vdW-DF2, if every adsorbate crowds every other": "none", "rev-vdW-DF2, if the steps whose tops weren't found have no barrier": "275 to 400 °C", "rev-vdW-DF2, if a metal atom can join or leave the film with one halogen, as at a kink": "50 to 125 °C", "caveat": "Within rev-vdW-DF2's window, a long dose of the precursor by itself favours solid IrF3. It might go on decomposing on that solid, which the model can't show, so a real window may end far lower.", "solids_within_a_cycle": "At 350 °C rev-vdW-DF2 favours solid IrF3 after IrF6, by 0.03 eV an atom; and B after B2H6, by 2.92 eV an atom. The model keeps such atoms on top, for another dose to remove, so a real film may be less pure, or that solid.", "self-limited growth, without the window's other conditions": {"rev-vdW-DF2": "200 and 275 to 400 °C", "r²SCAN+rVV10": "325 to 400 °C", "optB88-vdW": "175 and 275 to 400 °C", "RPBE": "250 to 300 °C"}}}